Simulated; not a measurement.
{"formula": "C5H11MnNO6", "space_group": "Cc", "property": "magnetic ground state among collinear orders", "method": {"name": "r²SCAN+U+rVV10 (U = 1.7 eV on Mn)", "program": "dft", "known_error": "On oxides and halides with a U in our tests, it told rightly whether a magnet has a net moment or is an antiferromagnet in 158 of 184, missed measured ordered moments by 0.3 μB on average, and gave an order to 10 of 11 that really have none. Its competing phases and elements may have used any of our builds. Put on one zero, their energies agreed within 0.13 meV per atom in nine of ten, but about one magnetic run in fifty ended in another state."}, "notes": ["The moments are spins alone, and a site's is that within a sphere whose radius is about 0.4 of its atom's shortest bond.", "In our tests on oxides of divalent Mn or Ni, the gap in r²SCAN with a U was mostly too narrow, by up to 1.8 eV."], "caution": "Some of these results are doubtful; see the notes after them.", "values": {"magnetic_order": "antiferromagnetic", "kind_of_order_is_decided_in_this_method": true, "net_moment_μB_per_formula_unit": 0.0, "site_moments_μB": {"Mn": [4.27, -4.27]}, "list_of_orders": [{"order": "the ground state's order (spins opposed in all of the Mn–Mn pairs at 6.01 Å, all at 6.04 Å and all at 6.12 Å)", "energy_meV_per_magnetic_atom": -3.4}, {"order": "spins opposed in all of the Mn–Mn pairs at 6.01 Å, all at 6.04 Å and none at 6.12 Å", "energy_meV_per_magnetic_atom": -2.3}, {"order": "spins opposed in half of the Mn–Mn pairs at 6.01 Å, half at 6.04 Å and all at 6.12 Å", "energy_meV_per_magnetic_atom": -2.3}, {"order": "spins opposed in all of the Mn–Mn pairs at 6.01 Å, none at 6.04 Å and half at 6.12 Å", "energy_meV_per_magnetic_atom": -1.9}, {"order": "parallel spins", "energy_meV_per_magnetic_atom": 0}]}, "structure": {"cell": {"a": 14.338, "b": 8.312, "c": 8.729, "beta": 121.81}, "sites": [["N", "4a", 0.0028, 0.1977, 0.0046], ["H", "4a", 0.0105, 0.3927, 0.8585], ["H", "4a", 0.0525, 0.336, 0.5162], ["H", "4a", 0.0622, 0.2074, 0.8313], ["H", "4a", 0.1118, 0.1677, 0.2836], ["H", "4a", 0.1128, 0.3624, 0.1963], ["H", "4a", 0.1756, 0.1969, 0.1569], ["H", "4a", 0.269, 0.0425, 0.0268], ["H", "4a", 0.2955, 0.4369, 0.4444], ["H", "4a", 0.4169, 0.2626, 0.2247], ["H", "4a", 0.4407, 0.253, 0.5184], ["H", "4a", 0.4903, 0.4264, 0.4873], ["Mn", "4a", 0.3014, 0.2514, 0.7652], ["C", "4a", 0.0534, 0.2031, 0.5175], ["C", "4a", 0.1083, 0.2333, 0.1729], ["C", "4a", 0.2645, 0.4752, 0.0024], ["C", "4a", 0.3287, 0.0281, 0.5114], ["C", "4a", 0.4974, 0.2367, 0.3425], ["O", "4a", 0.1437, 0.1317, 0.6011], ["O", "4a", 0.2504, 0.3331, 0.9453], ["O", "4a", 0.2456, 0.4752, 0.6193], ["O", "4a", 0.3562, 0.1644, 0.5872], ["O", "4a", 0.3653, 0.0299, 0.921], ["O", "4a", 0.4619, 0.3683, 0.9331]], "relaxed_in": "r²SCAN+U+rVV10 (U = 1.7 eV on Mn)", "starting_structure": "a measured one from the Crystallography Open Database"}, "ground_state": {"method": "r²SCAN+U+rVV10", "program": "dft", "energy_above_hull_meV_per_atom": 120}, "notes_on_the_results": {"notes": ["By their coarse meshes of k-points, the list's energies can be several meV off.", "Spins are opposed in all of the Mn–Mn pairs at 6.01 Å and in all at 6.04 Å. The spins form alternating (001) layers, 3.7 Å apart. With its spins parallel, the net moment is 5.00 μB per formula unit, which counts the spin outside the spheres too.", "This is the lowest state found from nine collinear starts. The list's distances and energies, per Mn, are from rougher runs with fewer k-points, on the structure relaxed from parallel spins. With the full k-points, and relaxed only where that promised a gain, this state lies 3.4 meV per Mn below parallel spins. Relaxing this order promised next to no gain, so its structure is the one to which the parallel start relaxed. In rougher runs, whose k-points may differ, another magnetic order lies only 2.3 meV per Mn above the one that is given, and has a gap in r²SCAN+U+rVV10 that is about 0.4 eV narrower. The list leaves out further states, from −1.7 up."]}}